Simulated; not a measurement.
{"material": "amorphous Si₂₈Se₇₂", "family": "selector and phase-change alloys", "design": {"base": "Se", "second": "Si", "second_percent": 28, "third": null, "third_percent": 0, "fourth": null, "fourth_percent": 0}, "nominal_atomic_percent": {"Se": 72.0, "Si": 28.0}, "method": "One cell of this glass, which learned potentials quenched from the melt and DFT then relaxed. One cell's values scatter about the glass's. The melts were cooled under a load, which was chosen to bring six trial glasses near their measured densities. So fast a quench leaves more disorder than a real glass has, and the composition may really crystallise or unmix. VASP then calculated the cells in r²SCAN+rVV10 at one k-point, without spin. A cell counts as relaxed if no force is over 0.15 eV/Å. A learned potential proposes how the ions follow a strain or a field, and directions in which it slides are pinned. That can leave one cell's modulus a fifth too high. The moduli are Voigt's averages, an upper bound. Neighbours are counted within 0.4 Å of the sum of their covalent radii but not across four-membered rings, and their means are over the atoms. The mean bond length averages each kind of bond's median. The formation energy is from the elements' crystals and molecules, whose runs had their own cutoff and k-meshes, with no correction. The electrons' responses are plain r²SCAN's. The spectrum is of independent electrons on a finer mesh, with the empty bands raised by HSE06's shift. Tauc's line is fitted where α is 100,000 to 400,000 per cm. The index is at 1550 nm, from that spectrum alone. The index leaves out the defects' absorption, below the Tauc gap or under 0.25 eV in r²SCAN. A nearly gapless cell's index can be a fifth from the others'.", "check_against_measurements": {"summary": "Against measurements on chalcogenide films and glasses, this method's mean error, and its root-mean-square error in a change, were: density 3% low and 4% (32 cases, and 1 with no value); Young's modulus 14% low and 20% (32 cases); index 7% high and 11% (18 cases); dielectric constant κ 4% high and 24% (8 cases, and 2 with no value); Tauc gap 22% low and 29% (27 cases). Over amorphous materials of all sorts, they were 1% high and 2% for 50 bond lengths, and 1% high and 13% for 53 coordination numbers. Between like materials the Tauc gap did no better than predicting no change. There were too few cases to judge dielectric constant κ. No formation energy or thermal conductivity was compared.", "properties": {"density": {"bar": "met", "least_change_taken_as_resolved": "10%"}, "Young's modulus": {"bar": "missed, with an error in a change of 20%, against a bar of 13% and 44% for predicting no change", "least_change_taken_as_resolved": "22%"}, "refractive index": {"bar": "missed, with an error in a change of 11%, against a bar of 3.5% and 22% for predicting no change", "least_change_taken_as_resolved": "13%"}, "mean bond length": {"bar": "missed, with an error in a change of 2.7% among films, against a bar of 2% and 22% for predicting no change", "least_change_taken_as_resolved": "4%"}, "mean coordination number": {"bar": "missed, with an error in a change of 13% (15% among films), against a bar of 10% and 69% for predicting no change", "least_change_taken_as_resolved": "17%"}}, "failed": {"Tauc gap, between like materials": "an error in a change of 29%, against a bar of 9% and 24% for predicting no change"}}, "atoms_in_the_cell": {"Se": 72, "Si": 28}, "density_g_per_cm3": 3.483, "youngs_modulus_gpa": 12.4, "mean_coordination": 2.56, "mean_bond_length_angstrom": 2.298, "formation_energy_ev_per_atom": -0.328, "static_dielectric_constant": 6.434, "refractive_index": 2.176, "tauc_gap_ev": 2.091, "bulk_modulus_gpa": 8.532, "shear_modulus_gpa": 4.93, "electronic_dielectric_constant": 4.936, "hse06_gap_between_levels_at_gamma_ev": 0.754, "failures": [], "structure_from_the_learned_potential": {"cubic_cell_side_angstrom": 14.588, "positions_angstrom": {"Se": [[8.322, 12.97, 1.695], [3.312, 10.524, 14.46], [5.493, 9.166, 8.043], [10.851, 12.507, 13.415], [9.111, 2.745, 9.559], [4.522, 12.299, 6.246], [5.595, 3.306, 4.898], [5.184, 13.713, 0.224], [1.998, 13.47, 2.131], [14.028, 7.286, 6.712], [8.834, 5.416, 4.622], [0.835, 3.056, 7.335], [10.98, 9.153, 6.86], [10.266, 5.626, 1.101], [12.472, 1.343, 9.879], [12.282, 13.287, 6.46], [13.96, 0.137, 13.273], [5.792, 10.723, 2.784], [0.724, 2.259, 5.186], [14.517, 3.642, 12.312], [5.789, 7.227, 5.227], [5.314, 6.446, 10.399], [5.492, 3.358, 8.502], [5.894, 7.543, 13.96], [5.774, 14.345, 6.468], [13.147, 13.95, 4.354], [2.256, 6.696, 8.638], [7.104, 10.734, 13.754], [4.176, 9.875, 11.348], [14.24, 10.77, 12.517], [13.996, 2.778, 1.385], [9.004, 2.72, 1.786], [3.076, 3.42, 10.564], [11.108, 8.772, 13.105], [13.747, 12.091, 1.281], [9.03, 5.807, 11.736], [2.192, 11.41, 3.286], [3.318, 7.892, 2.226], [8.271, 6.342, 8.342], [2.586, 0.687, 5.248], [5.916, 4.091, 13.134], [10.708, 11.027, 3.523], [3.13, 0.016, 8.619], [7.965, 9.147, 10.904], [8.758, 8.484, 2.321], [3.474, 0.417, 3.139], [2.663, 9.015, 5.713], [11.238, 2.876, 13.184], [11.39, 0.366, 1.428], [9.145, 0.032, 4.709], [13.662, 7.565, 10.586], [11.739, 4.995, 8.983], [2.899, 2.317, 14.178], [13.915, 10.357, 4.643], [1.188, 0.137, 9.907], [2.538, 6.104, 12.88], [2.392, 5.57, 4.898], [12.344, 8.727, 0.553], [8.457, 0.636, 13.296], [5.222, 0.812, 11.53], [11.342, 2.389, 6.42], [12.057, 7.369, 3.79], [6.938, 2.698, 6.74], [9.254, 14.139, 8.189], [6.779, 1.9, 1.714], [6.458, 12.226, 9.532], [14.247, 1.065, 8.267], [6.448, 5.429, 2.029], [11.626, 10.742, 10.16], [0.648, 10.186, 8.837], [0.594, 4.83, 1.105], [7.989, 11.293, 6.164]], "Si": [[11.952, 10.784, 12.428], [1.626, 4.176, 13.776], [4.272, 2.693, 12.393], [8.546, 6.212, 2.469], [11.188, 2.823, 8.641], [7.549, 6.954, 10.423], [3.663, 7.427, 4.43], [10.87, 7.696, 1.907], [4.32, 1.746, 9.632], [6.116, 11.267, 7.472], [13.392, 2.315, 13.786], [10.581, 0.209, 6.46], [12.8, 11.878, 3.409], [6.442, 11.931, 0.977], [7.24, 0.034, 0.559], [3.705, 10.149, 2.077], [6.054, 10.045, 10.059], [4.851, 6.033, 12.614], [11.786, 9.44, 4.876], [10.023, 1.603, 0.041], [13.71, 9.862, 10.475], [0.32, 7.908, 8.738], [5.138, 9.632, 13.383], [9.549, 5.007, 9.667], [7.981, 13.55, 6.345], [1.683, 7.061, 6.449], [6.595, 5.284, 4.301], [12.497, 13.544, 0.024]]}}, "structure_relaxed_by_dft": {"cubic_cell_side_angstrom": 14.559, "positions_angstrom": {"Se": [[8.329, 12.883, 1.699], [3.288, 10.502, 14.425], [5.453, 9.138, 8.009], [10.812, 12.48, 13.453], [9.094, 2.75, 9.519], [4.547, 12.287, 6.161], [5.603, 3.282, 4.867], [5.175, 13.717, 0.287], [2.052, 13.439, 2.168], [13.974, 7.248, 6.633], [8.808, 5.431, 4.601], [0.885, 3.131, 7.321], [10.987, 9.148, 6.913], [10.259, 5.648, 1.092], [12.5, 1.468, 9.886], [12.332, 13.225, 6.479], [13.938, 0.126, 13.273], [5.773, 10.654, 2.755], [0.764, 2.194, 5.24], [14.521, 3.609, 12.319], [5.77, 7.209, 5.211], [5.27, 6.417, 10.385], [5.467, 3.309, 8.468], [5.89, 7.534, 13.923], [5.823, 14.311, 6.425], [13.15, 13.941, 4.376], [2.193, 6.677, 8.641], [7.057, 10.749, 13.683], [4.127, 9.85, 11.303], [14.179, 10.785, 12.446], [13.993, 2.749, 1.42], [8.99, 2.799, 1.787], [3.06, 3.358, 10.533], [11.083, 8.757, 13.05], [13.747, 12.097, 1.312], [9.0, 5.819, 11.681], [2.166, 11.358, 3.272], [3.266, 7.838, 2.214], [8.177, 6.36, 8.299], [2.67, 0.688, 5.322], [5.934, 4.053, 13.088], [10.689, 11.018, 3.535], [3.075, 14.506, 8.596], [7.921, 9.159, 10.866], [8.744, 8.517, 2.271], [3.549, 0.388, 3.199], [2.646, 8.977, 5.7], [11.231, 2.888, 13.178], [11.354, 0.386, 1.454], [9.209, 14.54, 4.683], [13.537, 7.578, 10.517], [11.652, 5.056, 8.838], [2.94, 2.285, 14.183], [13.898, 10.34, 4.653], [1.136, 0.094, 9.856], [2.544, 6.054, 12.847], [2.406, 5.516, 4.904], [12.341, 8.708, 0.506], [8.425, 0.661, 13.31], [5.208, 0.754, 11.503], [11.4, 2.349, 6.393], [12.017, 7.381, 3.795], [6.947, 2.707, 6.708], [9.249, 14.114, 8.177], [6.818, 1.843, 1.842], [6.398, 12.221, 9.488], [14.191, 1.139, 8.234], [6.428, 5.439, 2.001], [11.531, 10.777, 10.119], [0.569, 10.179, 8.756], [0.632, 4.795, 1.157], [8.02, 11.226, 6.171]], "Si": [[11.884, 10.791, 12.389], [1.654, 4.141, 13.793], [4.273, 2.656, 12.364], [8.525, 6.247, 2.445], [11.16, 2.858, 8.589], [7.492, 6.967, 10.399], [3.644, 7.394, 4.417], [10.868, 7.722, 1.895], [4.299, 1.683, 9.599], [6.104, 11.233, 7.423], [13.373, 2.3, 13.79], [10.618, 0.169, 6.46], [12.78, 11.858, 3.426], [6.421, 11.897, 0.977], [7.253, 0.023, 0.62], [3.68, 10.089, 2.062], [6.001, 10.04, 10.018], [4.852, 5.997, 12.604], [11.757, 9.435, 4.929], [9.993, 1.632, 0.068], [13.614, 9.877, 10.41], [0.248, 7.894, 8.68], [5.107, 9.611, 13.331], [9.484, 5.027, 9.596], [8.014, 13.484, 6.317], [1.661, 7.019, 6.436], [6.578, 5.276, 4.273], [12.47, 13.521, 0.063]]}}, "run_times": ["melt and quench on a learned NEP in LAMMPS, and an anneal on PET-MAD-S 1.6, 6 runs (100 atoms): 852 to 1,388 s each on 4 vCPUs (AMD EPYC).", "r²SCAN+rVV10 relaxation in VASP, 6 runs (100 atoms): 338 to 1,317 s each on 16 vCPUs (AMD EPYC, Intel Xeon).", "r²SCAN response to a field in VASP, 4 runs (100 atoms): 1,826 to 3,487 s each on 16 vCPUs (AMD EPYC).", "r²SCAN+rVV10 force constants in VASP, 4 runs (100 atoms): 568 to 678 s each on 16 vCPUs (AMD EPYC).", "r²SCAN+rVV10 elastic constants in VASP, 6 runs (100 atoms): 761 to 1,669 s each on 16 vCPUs (AMD EPYC).", "HSE06 levels in VASP, 4 runs (100 atoms): 177 to 653 s each on 16 vCPUs (AMD EPYC).", "r²SCAN optical spectrum in VASP, 4 runs (100 atoms): 422 to 841 s each on 16 vCPUs (AMD EPYC, Intel Xeon)."]}